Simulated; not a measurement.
{"material": "I4/mmm TiAl₃(112) on R-3c LaCuO₃(10-14)", "family": "joints between two conductors", "design": {"substrate": "LaCuO3", "film": "TiAl3", "fit": 1}, "method": "One abrupt interface between two stoichiometric slabs in vacuum, at 0 K, with the film strained to the substrate. Indices are on the axes of each space group's standard setting. Each crystal was relaxed beforehand in r²SCAN+rVV10 in VASP. The learned potential PET-MAD ranked its faces and endings, and with D3 chose the arrangement, and but for magnetic metals and some other magnets set the film's thinning and inner displacements and each slab's far face, which DFT holds as they are. r²SCAN+rVV10 in our DFT code (PAW, 480 eV, dipole correction) relaxed up to 6 Å on each side of the interface, and the same atoms of each slab alone, for up to three pairs of endings. The values are those of the pair with the highest work of separation less the cost of its two cuts, which is the potential's less what the bare slabs gain in DFT.", "check_against_measurements": {"summary": "The works were compared with published values for 30 pairs. The 6 pairs of solid elements, whose values rest on estimated surface energies, were 0.27 J/m² off (root mean square), but the 24 of a metal on a carbide, nitride or boride, mostly measured as liquid drops and then raised by 28% (the median by which the solid metals' calculated surface energies exceed their liquids' measured surface tensions), were 1.3 J/m² too high on average, and their differences hardly beat predicting none (1.15 against 1.26 J/m²). The work functions of 41 faces, nearly all of elements, were 0.31 eV off, and 0.11 eV too low on average. Works between other compounds, and the distance, are unchecked. About a fifth of the library was added after this comparison: most of its magnets, ordered alloys and semimetals, every crystal of over 24 atoms, and those with Pr, Nd or a noble gas.", "properties": {"work of separation": {"bar": "missed, with an error in a change of 1.18 J/m², against a bar of 0.45 and 1.44 for predicting no change", "least_change_taken_as_resolved": "1.45 J/m²"}, "contact potential": {"bar": "missed, with an error in a change of 0.41 eV, against a bar of 0.30 and 0.82 for predicting no change", "least_change_taken_as_resolved": "0.45 eV"}}}, "warnings": ["Nothing tests how far the two crystals would react in time, or whether this interface could be grown. Other faces, endings or oxygen contents can give very different values."], "caution": "Some of these results are doubtful; see the notes after them.", "substrate": {"formula": "LaCuO3", "space_group": "R-3c", "lattice_lengths_A": [5.47, 5.47, 13.144], "face": "(10-14)", "cells_in_the_ending": 1, "outer_planes_before_relaxing": "O₂, La₂Cu₂O₂ at 1.5 Å, O₄ at 2.8 Å (the cut goes through a plane of O₄, and leaves it partly filled, with O₂)", "on_the_relaxed_bare_face": "each element's outermost atom lies at a depth of 0.0 Å for O, 1.0 Å for Cu and 1.0 Å for La", "bare_work_function_eV": 5.97}, "film": {"formula": "TiAl3", "space_group": "I4/mmm", "lattice_lengths_A": [3.816, 3.816, 8.548], "face": "(112)", "cells_in_the_ending": 1, "outer_planes_before_relaxing": "TiAl₃, TiAl₃ at 2.3 Å", "on_the_relaxed_bare_face": "each element's outermost atom lies at a depth of 0.0 Å for Al and 0.2 Å for Ti", "note": "The lattice lengths are the unstrained crystal's, and the bare levels the strained film's.", "bare_work_function_eV": 4.19}, "fit": "3 cells of TiAl₃(112) on 2 of LaCuO₃(10-14), with [1-10] along [1-210], in 84.1 Å² and 172 atoms; the film is strained by +1.4% and +1.4% in the plane and −0.2% along its normal", "values": {"work_of_separation_J_per_m2": 5.03, "shortest_distance_across_A": 1.77, "contact_potential_eV": -1.78}, "standard_errors": {"work_of_separation_J_per_m2": 0.09}, "definitions": {"work_of_separation_J_per_m2": "The energy to part the interface into two relaxed slabs, with the film still strained.", "shortest_distance_across_A": "The shortest distance between an atom of the substrate and one of the film.", "contact_potential_eV": "The film's work function less the substrate's, on the bare faces that join.", "standard_errors": "Rough allowances for tied endings, a field in a slab, charge in r²SCAN's bands or a semimetal's gap on the k-mesh. They aren't statistical, and leave out the method's own error."}, "search": ["the learned potential PET-MAD, with D3's dispersion, relaxed 32 placings of 2 pairs of endings, and has a work of separation of 5.23 J/m² for this one", "LaCuO₃ ends, before relaxing and in one cell of its face, in O₂, La₂Cu₂O₂ at 1.5 Å, O₄ at 2.8 Å (the cut goes through a plane of O₄, and leaves it partly filled, with O₂)", "TiAl₃ ends, before relaxing and in one cell of its face, in TiAl₃, TiAl₃ at 2.3 Å"], "other_endings": ["in the same DFT with LaCuO₃ ending in O₂, La₂Cu₂O₂ at 1.2 Å, O₄ at 2.6 Å (the cut goes through a plane of O₄, and leaves it partly filled, with O₂), which ranks 0.07 J/m² behind: contact potential −1.78 eV and work of separation 4.84 J/m², with a bare work function of 5.96 eV for LaCuO₃ and Al–O nearest across (its joined cell's furthest atom, of O, moved 2.77 Å; less sure, for a rearranged joined cell and the start of a reaction or of mixing)", "another pair of endings ties with the first, in this ranking or in the potential's alone, so its values could have come first"], "bonding": "shortest distance across 1.77 Å (Al–O, the film's atom first); contacts within 1.17 times their covalent radii and 0.7 Å of both atoms' shortest: Al–O 16.6 per nm² at 1.77–1.92 Å, Ti–O 8.3 per nm² at 1.80–2.06 Å, Al–Cu 2.4 per nm² at 2.58–2.61 Å, Ti–Cu 1.2 per nm² at 2.67 Å", "structure": {"cell_A": [[5.47, 0.0, 0.0], [0.0, 15.373, 0.0], [0.0, 0.0, 40.32]], "symbols": "O O La La Cu Cu O O O O O O La La Cu Cu O O O O O O La La Cu Cu O O O O O O La La Cu Cu O O O O O O La La Cu Cu O O O O O O La La Cu Cu O O O O O O La La Cu Cu O O O O O O La La Cu Cu O O O O O O La La Cu Cu O O O O O O La La Cu Cu O O O O Ti Al Al Al Ti Al Al Al Ti Al Al Al Ti Al Al Al Ti Al Al Al Ti Al Al Al Ti Al Al Al Ti Al Al Al Ti Al Al Al Ti Al Al Al Ti Al Al Al Ti Al Al Al Ti Al Al Al Ti Al Al Al Ti Al Al Al Ti Al Al Al Ti Al Al Al Ti Al Al Al", "substrate_atoms": 100, "positions_from_the_learned_potential_A": [[4.43, 3.68, 7.13], [4.43, 15.32, 7.17], [5.31, 5.65, 8.16], [5.38, 1.81, 8.23], [2.83, 3.72, 8.11], [2.81, 7.59, 8.11], [2.88, 5.66, 8.23], [2.45, 1.82, 8.17], [1.28, 7.43, 9.21], [4.1, 3.58, 9.66], [1.38, 3.9, 9.34], [4.01, 0.06, 9.76], [2.73, 1.82, 10.86], [2.7, 5.65, 10.79], [0.02, 7.6, 10.86], [0.0, 3.75, 10.88], [0.28, 1.84, 10.88], [5.24, 5.68, 10.82], [4.01, 3.59, 12.16], [1.5, 7.4, 12.03], [4.23, 0.11, 12.33], [1.24, 3.95, 12.33], [0.0, 5.72, 13.55], [0.0, 1.87, 13.55], [2.73, 3.79, 13.55], [2.73, 7.64, 13.55], [2.99, 5.72, 13.55], [2.48, 1.87, 13.55], [1.29, 7.42, 14.86], [4.2, 3.66, 14.93], [1.54, 4.0, 15.08], [4.0, 0.12, 15.06], [2.67, 1.87, 16.12], [2.72, 5.82, 16.06], [5.4, 15.3, 16.31], [5.42, 3.79, 16.36], [0.15, 1.86, 16.32], [5.14, 5.72, 16.45], [3.37, 2.68, 18.16], [1.54, 7.67, 17.85], [3.88, 15.09, 18.11], [0.79, 3.87, 18.12], [0.11, 5.96, 18.77], [5.31, 1.71, 18.71], [2.3, 3.62, 19.39], [2.47, 14.52, 19.31], [2.96, 5.57, 19.25], [1.72, 1.3, 21.01], [4.85, 4.57, 20.83], [4.57, 1.56, 21.18], [4.43, 11.36, 7.13], [4.43, 7.63, 7.17], [5.31, 13.34, 8.16], [5.38, 9.49, 8.23], [2.83, 11.41, 8.11], [2.81, 15.28, 8.11], [2.88, 13.35, 8.23], [2.45, 9.51, 8.17], [1.28, 15.12, 9.21], [4.1, 11.26, 9.66], [1.38, 11.59, 9.34], [4.01, 7.75, 9.76], [2.73, 9.51, 10.86], [2.7, 13.33, 10.79], [0.02, 15.29, 10.86], [0.0, 11.44, 10.88], [0.28, 9.53, 10.88], [5.24, 13.36, 10.82], [4.01, 11.28, 12.16], [1.5, 15.09, 12.03], [4.23, 7.8, 12.33], [1.24, 11.64, 12.33], [0.0, 13.4, 13.55], [0.0, 9.56, 13.55], [2.73, 11.48, 13.55], [2.73, 15.32, 13.55], [2.99, 13.4, 13.55], [2.48, 9.56, 13.55], [1.33, 15.15, 14.85], [4.14, 11.28, 14.9], [1.5, 11.67, 14.98], [3.96, 7.8, 15.08], [2.79, 9.64, 16.11], [2.67, 13.48, 16.1], [5.47, 7.68, 16.33], [0.02, 11.5, 16.25], [0.29, 9.6, 16.2], [5.16, 13.38, 16.21], [4.07, 11.28, 18.03], [1.22, 15.12, 17.83], [4.22, 7.95, 18.11], [1.42, 11.71, 17.79], [5.31, 13.33, 18.66], [0.23, 9.66, 18.61], [2.71, 11.85, 19.32], [2.84, 7.66, 19.46], [4.76, 14.54, 20.93], [1.88, 10.23, 20.52], [0.35, 12.18, 21.0], [4.71, 9.65, 20.86], [0.58, 3.15, 33.1], [3.32, 2.92, 33.19], [4.72, 0.52, 33.14], [1.91, 0.52, 33.15], [3.32, 4.58, 30.93], [0.58, 4.6, 30.84], [1.94, 2.02, 30.89], [4.69, 2.02, 30.88], [0.58, 0.93, 28.61], [3.31, 0.93, 28.61], [4.68, 3.49, 28.61], [1.95, 3.49, 28.62], [3.31, 2.39, 26.34], [0.57, 2.39, 26.34], [1.94, 4.95, 26.34], [4.69, 4.95, 26.34], [0.58, 3.81, 24.15], [3.28, 3.88, 24.06], [4.69, 1.29, 24.14], [1.98, 1.33, 24.1], [3.14, 0.13, 21.7], [0.39, 0.32, 21.77], [1.9, 3.0, 21.78], [4.61, 3.15, 21.95], [0.58, 8.27, 33.1], [3.32, 8.05, 33.19], [4.72, 5.64, 33.14], [1.91, 5.64, 33.15], [3.32, 9.7, 30.93], [0.58, 9.73, 30.84], [1.94, 7.15, 30.89], [4.69, 7.15, 30.88], [0.58, 6.05, 28.61], [3.31, 6.06, 28.61], [4.68, 8.62, 28.61], [1.95, 8.62, 28.62], [3.31, 7.51, 26.34], [0.57, 7.52, 26.34], [1.94, 10.08, 26.34], [4.69, 10.08, 26.34], [0.59, 8.95, 24.06], [3.32, 8.95, 24.08], [4.69, 6.42, 24.09], [1.96, 6.41, 24.1], [3.1, 5.45, 21.02], [0.54, 5.4, 21.99], [1.82, 7.8, 21.8], [4.56, 7.95, 21.73], [0.58, 13.4, 33.1], [3.32, 13.17, 33.19], [4.72, 10.77, 33.14], [1.91, 10.76, 33.15], [3.32, 14.83, 30.93], [0.58, 14.85, 30.84], [1.94, 12.27, 30.89], [4.69, 12.27, 30.88], [0.58, 11.18, 28.61], [3.31, 11.18, 28.61], [4.68, 13.74, 28.61], [1.95, 13.74, 28.62], [3.31, 12.64, 26.34], [0.57, 12.64, 26.34], [1.94, 15.2, 26.34], [4.69, 15.2, 26.34], [0.59, 14.14, 24.08], [3.31, 14.13, 24.1], [4.67, 11.53, 24.1], [1.94, 11.58, 24.04], [3.2, 10.36, 21.79], [0.55, 10.53, 21.78], [1.88, 13.1, 21.47], [4.47, 13.0, 21.9]], "relaxed_positions_A": [[4.43, 3.68, 7.13], [4.43, 15.32, 7.17], [5.31, 5.65, 8.16], [5.38, 1.81, 8.23], [2.83, 3.72, 8.11], [2.81, 7.59, 8.11], [2.88, 5.66, 8.23], [2.45, 1.82, 8.17], [1.28, 7.43, 9.21], [4.1, 3.58, 9.66], [1.38, 3.9, 9.34], [4.01, 0.06, 9.76], [2.73, 1.82, 10.86], [2.7, 5.65, 10.79], [0.02, 7.6, 10.86], [0.0, 3.75, 10.88], [0.28, 1.84, 10.88], [5.24, 5.68, 10.82], [4.01, 3.59, 12.16], [1.5, 7.4, 12.03], [4.23, 0.11, 12.33], [1.24, 3.95, 12.33], [0.0, 5.72, 13.55], [0.0, 1.87, 13.55], [2.73, 3.79, 13.55], [2.73, 7.64, 13.55], [2.99, 5.72, 13.55], [2.48, 1.87, 13.55], [1.27, 7.41, 14.89], [4.19, 3.67, 14.94], [1.54, 4.01, 15.08], [3.99, 0.11, 15.02], [2.67, 1.86, 16.1], [2.73, 5.81, 16.05], [5.4, 15.29, 16.31], [5.4, 3.77, 16.4], [0.15, 1.85, 16.32], [5.15, 5.7, 16.46], [3.4, 2.65, 18.16], [1.57, 7.72, 17.93], [3.93, 15.09, 17.99], [0.81, 3.84, 18.15], [0.13, 5.95, 18.77], [5.33, 1.68, 18.72], [2.38, 3.66, 19.4], [2.54, 14.55, 19.32], [2.99, 5.59, 19.3], [1.71, 1.38, 21.02], [4.91, 4.58, 20.85], [4.57, 1.6, 21.19], [4.43, 11.36, 7.13], [4.43, 7.63, 7.17], [5.31, 13.34, 8.16], [5.38, 9.49, 8.23], [2.83, 11.41, 8.11], [2.81, 15.28, 8.11], [2.88, 13.35, 8.23], [2.45, 9.51, 8.17], [1.28, 15.12, 9.21], [4.1, 11.26, 9.66], [1.38, 11.59, 9.34], [4.01, 7.75, 9.76], [2.73, 9.51, 10.86], [2.7, 13.33, 10.79], [0.02, 15.29, 10.86], [0.0, 11.44, 10.88], [0.28, 9.53, 10.88], [5.24, 13.36, 10.82], [4.01, 11.28, 12.16], [1.5, 15.09, 12.03], [4.23, 7.8, 12.33], [1.24, 11.64, 12.33], [0.0, 13.4, 13.55], [0.0, 9.56, 13.55], [2.73, 11.48, 13.55], [2.73, 15.32, 13.55], [2.99, 13.4, 13.55], [2.48, 9.56, 13.55], [1.32, 15.17, 14.87], [4.12, 11.28, 14.89], [1.48, 11.68, 14.98], [3.95, 7.8, 15.06], [2.8, 9.65, 16.12], [2.68, 13.48, 16.11], [5.46, 7.68, 16.35], [0.02, 11.5, 16.26], [0.31, 9.61, 16.2], [5.18, 13.37, 16.19], [4.11, 11.3, 17.99], [1.27, 15.1, 17.88], [4.27, 7.96, 18.03], [1.47, 11.73, 17.81], [5.34, 13.33, 18.65], [0.27, 9.67, 18.62], [2.73, 11.91, 19.35], [2.9, 7.67, 19.48], [4.77, 14.61, 20.88], [1.91, 10.35, 20.52], [0.34, 12.22, 21.02], [4.73, 9.66, 20.89], [0.59, 3.15, 33.16], [3.33, 2.93, 33.26], [4.74, 0.52, 33.21], [1.92, 0.52, 33.21], [3.33, 4.58, 30.99], [0.59, 4.6, 30.91], [1.95, 2.02, 30.95], [4.7, 2.03, 30.95], [0.59, 0.93, 28.68], [3.32, 0.93, 28.67], [4.69, 3.49, 28.68], [1.96, 3.5, 28.68], [3.32, 2.39, 26.4], [0.59, 2.39, 26.4], [1.95, 4.95, 26.4], [4.7, 4.96, 26.4], [0.57, 3.81, 24.18], [3.29, 3.92, 24.12], [4.7, 1.31, 24.21], [1.97, 1.34, 24.17], [3.16, 0.23, 21.69], [0.41, 0.35, 21.79], [1.9, 3.05, 21.86], [4.61, 3.19, 21.97], [0.59, 8.27, 33.16], [3.33, 8.05, 33.26], [4.74, 5.64, 33.21], [1.92, 5.64, 33.21], [3.33, 9.7, 30.99], [0.59, 9.73, 30.91], [1.95, 7.15, 30.95], [4.7, 7.15, 30.95], [0.59, 6.06, 28.68], [3.32, 6.06, 28.67], [4.69, 8.62, 28.68], [1.96, 8.62, 28.68], [3.32, 7.52, 26.4], [0.59, 7.52, 26.4], [1.95, 10.08, 26.4], [4.7, 10.08, 26.4], [0.62, 8.99, 24.08], [3.34, 8.94, 24.13], [4.7, 6.43, 24.14], [1.96, 6.43, 24.16], [3.16, 5.49, 21.09], [0.56, 5.45, 22.01], [1.86, 7.82, 21.87], [4.6, 7.95, 21.75], [0.59, 13.4, 33.16], [3.33, 13.17, 33.26], [4.74, 10.77, 33.21], [1.92, 10.76, 33.21], [3.33, 14.83, 30.99], [0.59, 14.85, 30.91], [1.95, 12.27, 30.95], [4.7, 12.27, 30.95], [0.59, 11.18, 28.68], [3.32, 11.18, 28.67], [4.69, 13.74, 28.68], [1.96, 13.74, 28.68], [3.32, 12.64, 26.4], [0.59, 12.64, 26.4], [1.95, 15.2, 26.4], [4.7, 15.2, 26.4], [0.62, 14.16, 24.11], [3.33, 14.17, 24.11], [4.69, 11.57, 24.15], [1.94, 11.61, 24.08], [3.19, 10.32, 21.82], [0.55, 10.57, 21.78], [1.83, 13.16, 21.65], [4.48, 13.09, 21.88]], "largest_force_eV_per_A": 0.057}, "notes_on_the_results": {"warnings": ["The joined cell has rearranged, moving an atom of O in LaCuO₃ by 2.9 Å, and another search could end elsewhere.", "The crystals have begun to react or mix, and the values include that. These atoms have lost at least half of their shortest bonds to their own crystal, and are bonded to the other: 1 Cu of LaCuO₃ (from O to Ti), 6 O of LaCuO₃ (from Cu to Al) and 1 O of LaCuO₃ (from Cu to Ti)."]}, "run_times": ["structure search with the learned potential PET-MAD and D3 (172 atoms): 585 s on 16 vCPUs (Intel Xeon).", "r²SCAN+rVV10 relaxation of a slab in our DFT code, 5 runs (72 to 172 atoms): 68 to 946 s each on 16 vCPUs (AMD EPYC, Intel Xeon).", "r²SCAN+rVV10 single point of a slab in our DFT code, 5 runs (72 to 172 atoms): 37 to 536 s each on 16 vCPUs (AMD EPYC, Intel Xeon)."]}